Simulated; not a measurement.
{"formula": "Sc4NbN5", "space_group": "Immm", "property": "electric field gradients and quadrupole couplings", "method": {"name": "r²SCAN", "program": "dft", "known_error": "In our tests on 74 crystals, 83 quadrupole couplings of various elements lay typically 10% from the measured ones, and within 25% four times in five, though small ones can be far off."}, "notes": ["The gradients are for atoms at rest. Vzz is the tensor's principal value of largest size. A coupling is the size of eQVzz/h, for the isotope's tabulated quadrupole moment Q (Stone, IAEA, INDC(NDS)-0833, 2021). A site's number counts its element's sites in the structure's order."], "caution": "Some of these results are doubtful; see the notes after them.", "structure": {"cell": {"a": 3.152, "b": 4.45, "c": 15.842}, "sites": [["Sc", "4i", 0, 0, 0.1994], ["Sc", "4i", 0, 0, 0.3995], ["Nb", "2a", 0, 0, 0], ["N", "2d", 0.5, 0, 0.5], ["N", "4j", 0.5, 0, 0.0985], ["N", "4j", 0.5, 0, 0.3003]], "relaxed_in": "r²SCAN", "starting_structure": "a calculated one from the Alexandria database"}, "values": {"sites": {"Sc1": {"Vzz_1e21_V_per_m2": -1.42, "asymmetry": 0.08, "isotope": "45Sc", "quadrupole_coupling_size_MHz": 7.57, "highest_NQR_line_MHz": 1.62}, "Sc2": {"Vzz_1e21_V_per_m2": -0.05, "asymmetry": 0.11, "isotope": "45Sc", "quadrupole_coupling_size_MHz": 0.268, "highest_NQR_line_MHz": 0.057}, "Nb": {"Vzz_1e21_V_per_m2": 2.68, "asymmetry": 0.95, "Vzz_axis": "along b (towards a neighbouring N)", "isotope": "93Nb", "quadrupole_coupling_size_MHz": 20.8, "highest_NQR_line_MHz": 3.2}, "N1": {"Vzz_1e21_V_per_m2": 1.05, "asymmetry": 0.24, "isotope": "14N", "quadrupole_coupling_size_MHz": 0.521, "highest_NQR_line_MHz": 0.422}, "N2": {"Vzz_1e21_V_per_m2": -0.69, "asymmetry": 0.48, "isotope": "14N", "quadrupole_coupling_size_MHz": 0.343, "highest_NQR_line_MHz": 0.298}, "N3": {"Vzz_1e21_V_per_m2": -0.33, "asymmetry": 0.46, "isotope": "14N", "quadrupole_coupling_size_MHz": 0.164, "highest_NQR_line_MHz": 0.141}}}, "ground_state": {"method": "r²SCAN", "program": "dft", "energy_above_hull_meV_per_atom": 36, "magnetic_order": "none"}, "notes_on_the_results": {"notes": ["At Nb, a coarser mesh of k-points changes the gradient by 6%.", "By Löwdin's projections, Nb's d orbitals hold 3.75 electrons, and dxy + dx²−y² − (dxz + dyz)/2 − dz² is +0.06, with z along the axis of Vzz. These counts move charge from anions to cations, so they compare only between sites with like neighbours, and to about 0.03 electron. A positive imbalance makes Vzz more positive, but uneven p orbitals, which aren't counted, often outweigh it.", "At Sc1, Sc2, N1, N2 and N3, a coarser mesh of k-points may change the gradient by up to a quarter, or by 0.04 × 10²¹ V/m² where it is small.", "Where the asymmetry is near 1, Vzz's sign and axis say little."]}, "run_times": {"this_property": ["r²SCAN single point with electric field gradients, 2 runs (10 atoms): 11 s (1,600 k-points) and 18 s (3,840 k-points) on 16 vCPUs (AMD EPYC).", "r²SCAN single point (10 atoms, 972 k-points): 27 s on 4 vCPUs (AMD EPYC).", "Together these used 9.5 vCPU-minutes."]}}